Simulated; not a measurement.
{"formula": "MgAu7", "space_group": "I4/mmm", "property": "relaxed structure and formation energy", "method": {"name": "r²SCAN", "program": "our DFT code", "known_error": "On alloys and other crystals with few anions or none in our tests, it missed measured formation enthalpies by 0.05 eV per atom and volumes by 1.5% on average. Its competing phases and elements may have used any of our builds. Put on one zero, their energies agreed within 0.13 meV per atom in nine of ten, but about one magnetic run in fifty ended in another state."}, "notes": ["A learned potential took the relaxation's first steps, and DFT finished it. No distortion of lower symmetry was looked for, except any that an order of spins or orbitals brings, so the crystal may be unstable against one.", "The values with spin–orbit coupling rest on a further run, with no atom moved. All the others leave it out.", "The hull is built from a list of measured and predicted phases of these elements, in the same method. Most of those were relaxed by a learned potential and then loosely by DFT, which in a few left the potential's cell as it was.", "In our tests the cohesive energies of 22 transition metals missed by 0.4 eV per atom on average, and a compound carries its elements' errors in proportion.", "The states at the Fermi level are averaged over about 0.1 eV.", "A label such as Au1 counts that element's sites, in the structure's order.", "The formation energy is relative to hcp Mg and fcc Au."], "values": {"formation_energy_eV_per_atom": -0.211, "energy_above_hull_meV_per_atom": 0, "cohesive_energy_eV_per_atom": 3.42, "band_gap_eV": 0.0, "states_at_fermi_level_per_eV_per_atom": 0.26, "unenhanced_sommerfeld_coefficient_mJ_per_K2_per_mol_of_atoms": 0.61, "density_g_per_cm3": 16.75, "volume_Å3_per_atom": 17.39, "magnetic_order": "none", "formation_energy_with_spin_orbit_eV_per_atom": -0.214, "band_gap_with_spin_orbit_eV": 0.0, "states_at_fermi_level_with_spin_orbit_per_eV_per_atom": 0.27, "dimensions_of_bonding": 3, "is_polar": false, "nearest_neighbours_Å": {"Au–Au": 2.89, "Mg–Au": 2.89}, "neighbours": {"Mg": "12 Au at 2.89 Å [cuboctahedron]", "Au1": "8 Au at 2.89 Å and 4 Mg at 2.89 Å [cuboctahedron]", "Au2": "12 Au (4 at 2.89, 4 at 2.92 and 4 at 2.99 Å) [cuboctahedron]", "Au3": "2 Mg at 2.89 Å and 10 Au (6 at 2.89, 2 at 2.92 and 2 at 2.99 Å) [cuboctahedron]"}, "lowest_mixture_of_other_formulas": [{"formula": "MgAu10", "space_group": "C2/m", "share_of_atoms": 0.625, "formation_energy_eV_per_atom": -0.155, "structure_is_by_analogy": true}, {"formula": "Mg2Au9", "space_group": "C2/m", "share_of_atoms": 0.375, "formation_energy_eV_per_atom": -0.304, "structure_is_by_analogy": true}], "energy_above_that_mixture_meV_per_atom": 0}, "structure": {"cell": {"a": 4.081, "c": 16.702}, "sites": [["Mg", "2a", 0, 0, 0], ["Au", "2b", 0, 0, 0.5], ["Au", "4e", 0, 0, 0.2528], ["Au", "8g", 0, 0.5, 0.1222]], "relaxed_in": "r²SCAN", "before_relaxation": {"source": "a guess, made by putting other elements into another crystal's structure, and relaxing or resizing it with learned potentials", "space_group": "I4/mmm", "cell": {"a": 4.115, "c": 16.665}, "sites": [["Mg", "2a", 0, 0, 0], ["Au", "2b", 0, 0, 0.5], ["Au", "4e", 0, 0, 0.2528], ["Au", "8g", 0, 0.5, 0.1228]]}}, "notes_on_the_results": {"notes": ["An estimate puts this formula's other structure higher. It rests on a stored DFT result in VASP's r²SCAN+D3, shifted by a fit to the scale of our DFT code's r²SCAN. Only the shift depends on a structure that a learned potential relaxed. The nearest is in space group Fm-3m, and is estimated to lie about 20 meV per atom higher.", "The relaxed crystal is itself among the listed phases, one built by analogy with a form of MnAu₇.", "No lower state came from starting with parallel spins."]}, "run_times": {"relaxation_and_ground_state": ["The learned potential PET-MAD, first guess at the structure, which DFT may not use (8 atoms): 9 s on 4 vCPUs (AMD EPYC).", "Our DFT code, r²SCAN single point, 5 runs (8 atoms): from 7 s (243 k-points, light settings) to 13 s (576 k-points) on 4 vCPUs (AMD EPYC), summing to 51 s.", "Our DFT code, r²SCAN relaxation (8 atoms, 243 k-points, 5 steps): 15 s on 4 vCPUs (AMD EPYC).", "Our DFT code, r²SCAN single point with band energies (8 atoms, 400 k-points, bands at 157 k-points): 24 s on 4 vCPUs (AMD EPYC).", "Our DFT code, r²SCAN single point with density of states (8 atoms, 147 k-points, 1,176-point k-mesh for the density of states): 17 s on 4 vCPUs (AMD EPYC).", "Our DFT code, r²SCAN+SOC single point with density of states (8 atoms, 147 k-points, 1,176-point k-mesh for the density of states): 23 s on 16 vCPUs (AMD EPYC).", "Together these used 14 vCPU-minutes."]}}